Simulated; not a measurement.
{"reaction": "Ir(C5Me5)(C2H4)2 → Ir(C5Me5)(C2H4) + C2H4", "what": "Loss of C2H4 from bis(ethylene)(pentamethylcyclopentadienyl)iridium as a neutral molecule, in the gas", "ligands": {"C5Me5": "pentamethylcyclopentadienyl", "C2H4": "ethylene"}, "about": "Each species is calculated as one uncharged molecule in vacuum, in its lowest form found, whatever its form in a real solid, liquid or vapour. Molecules are chosen to fill series, and some have never been made.", "series": ["Loss of C2H4 from Ir(C2H4)2Z as a neutral molecule, in the gas"], "method": {"program": "The DFT code, in Gaussian basis sets, with all electrons and scalar relativity (X2C).", "structures": "Shapes, conformers and spins were searched with the learned potential OrbMol-v2. The lowest few of each spin were then relaxed in PBE0-D3(BJ), which also gave the harmonic vibrations. That used x2c-TZVPPall on C and H, and the energies' basis on other atoms.", "energies": "Single points on those structures, each with a search for lower electronic states, in x2c-TZVPPall (quadruple zeta from K on) with added diffuse functions, and with no counterpoise correction. Open shells are unrestricted, and so is a singlet where that lowers it. Each species has the spin that is lowest in ωB97M-V, which is the main method. ωB97M(2) is a double hybrid. Its second-order term can fail badly for a partly filled d shell, above all in the first row.", "CCSD(T)": "On restricted Hartree–Fock orbitals, in x2c-TZVPPall, plus MP2's change on going to x2c-QZVPPall with added diffuse functions. Hf to Hg instead have cc-pwCVTZ-PP and cc-pwCVQZ-PP, with core potentials. The valence is correlated, with any shells just under it, and the rest is frozen. It isn't extrapolated to a complete basis.", "thermal_terms": "An ideal gas at 1 bar, of rigid rotors with PBE0-D3(BJ)'s unscaled harmonic vibrations. The entropy of modes under about 100 cm⁻¹ is damped by Grimme's formula. Only one conformer counts, so entropies and free energies of floppy molecules are rough. All the methods share these terms, and the spin–orbit shift.", "charges_and_bond_orders": "Intrinsic charges and spin populations come from the DFT code's own form of intrinsic atomic orbitals, and bond orders are Wiberg–Mayer indices in similar orbitals.", "spin_orbit_coupling": "Its shift is that of self-consistent two-component PBE0, in a triple-zeta basis with spin–orbit core potentials on heavy atoms. A light degenerate radical has its first-order lowering instead, and a free F, Cl or Br atom has its hydride's shift plus that lowering (an atom's from the DFT code's built-in PBE atom)."}, "check_against_measurements": "This reaction counts as unchecked, as the check had too few cases like it. On 25 measured binding enthalpies of neutral ligands (mostly CO on transition metals, and amines and ethers on group 13), ωB97M-V is off by a mean of 13 kJ/mol (12%), and misses the marks that were set beforehand.", "check_of_the_search": "Of 139 random reactions that were searched again, with 2.5 times the effort and other random starts, 0 of 263 species and 2 of 32 saddles came out over 4 kJ/mol lower. The largest fall in a barrier was 41 kJ/mol (13%). The reaction enthalpies moved by a mean of 0.1 kJ/mol (0.04%). That leaves out 1 whose repeat hadn't ended.", "products_less_reactants": {"enthalpy_at_298_K_kJ_per_mol": {"ωB97M-V": 200.2, "PBE0-D3(BJ)": 205.2, "r²SCAN-D4": 198.1, "ωB97M(2)": 210.3, "CCSD(T)": 198.7}, "agreement": "The 5 values agree on its sign. They span 12 kJ/mol, or 6% of ωB97M-V's.", "its_parts_kJ_per_mol": {"ωB97M-V electronic energy": 215.5, "spin–orbit shift": -3.8, "PBE0-D3(BJ) zero-point energy": -16.1, "heating to 298 K": 4.6}, "PBE0-D3(BJ)_entropy_at_298_K_J_per_mol_K": 178, "ωB97M-V_Gibbs_energy_at_1_bar_kJ_per_mol": {"298 K": 147, "500 K": 111, "700 K": 76}, "D3(BJ)_dispersion's_part_of_PBE0's_value_kJ_per_mol": 26.0}, "the_broken_bond_in_PBE0-D3(BJ)": {"ligand": "C2H4", "binds": "by 2 of its 2 possible donor atoms", "distances_Å": {"Ir–C": [2.106, 2.106]}, "sum_of_those_bonds'_orders": 1.14, "ligand's_intrinsic_charge_e": -0.31, "ligand's_Bader_charge_e": -0.23, "electronic_energy_to_part_the_unrelaxed_fragments_kJ_per_mol": 347, "their_relaxation_afterwards_kJ_per_mol": {"the rest": -56, "the ligand": -70}}, "ceilings_on_the_rate": {"method": "A rough ceiling, as no path was searched: the equilibrium constant, times the rate at which the two products would rejoin if every collision of hard spheres 5 Å across did so, and at most kT/h. A barrier to rejoining, a change of spin or the need to line up makes the real rate lower, perhaps by powers of ten. It's the forward rate alone, in the high-pressure limit, so a small molecule at a reactor's pressure can be far slower, and a surface far faster. The rates aren't checked against measurements, and an error of 10 kJ/mol changes one 8-fold at 300 °C. The methods share their entropies, whose error can be tenfold too, and isn't in the spread.", "200 °C": {"log10_of_the_rate_per_s": {"ωB97M-V": -2.9, "PBE0-D3(BJ)": -3.5, "r²SCAN-D4": -2.7, "ωB97M(2)": -4.0, "CCSD(T)": -2.8}, "spread_across_methods_in_powers_of_ten": 1.3, "in_ωB97M-V": {"set_by": "the products' parting", "ΔH_kJ_per_mol": 200, "log10_of_the_prefactor_of_exp(−ΔH/RT)_per_s": 19.1}}, "300 °C": {"log10_of_the_rate_per_s": {"ωB97M-V": 0.9, "PBE0-D3(BJ)": 0.4, "r²SCAN-D4": 1.1, "ωB97M(2)": 0.0, "CCSD(T)": 1.0}, "spread_across_methods_in_powers_of_ten": 1.1, "in_ωB97M-V": {"set_by": "the products' parting", "ΔH_kJ_per_mol": 199, "log10_of_the_prefactor_of_exp(−ΔH/RT)_per_s": 19.0}}, "400 °C": {"log10_of_the_rate_per_s": {"ωB97M-V": 3.5, "PBE0-D3(BJ)": 3.1, "r²SCAN-D4": 3.7, "ωB97M(2)": 2.7, "CCSD(T)": 3.6}, "spread_across_methods_in_powers_of_ten": 0.9, "in_ωB97M-V": {"set_by": "the products' parting", "ΔH_kJ_per_mol": 198, "log10_of_the_prefactor_of_exp(−ΔH/RT)_per_s": 18.9}}}, "species": [{"species": "Ir(C5Me5)(C2H4)2", "name": "bis(ethylene)(pentamethylcyclopentadienyl)iridium", "formula": "C14H23Ir", "spin": "singlet", "spins_tried": ["singlet", "triplet"], "starts_relaxed": {"by the learned potential": 38, "by DFT, until clearly higher": 3}, "in_PBE0-D3(BJ)": {"bonds_to_the_centre": [{"ligand": "C5Me5", "count": 1, "binds": "by 5 of its 5 possible donor atoms", "distances_Å": {"Ir–C": [2.175, 2.223, 2.227, 2.247, 2.25]}, "sum_of_those_bonds'_orders": 1.24, "ligand's_intrinsic_charge_e": -0.26}, {"ligand": "C2H4", "count": 1, "binds": "by 2 of its 2 possible donor atoms", "distances_Å": {"Ir–C": [2.095, 2.096]}, "sum_of_those_bonds'_orders": 1.18, "ligand's_intrinsic_charge_e": -0.31}, {"ligand": "C2H4", "count": 1, "binds": "by 2 of its 2 possible donor atoms", "distances_Å": {"Ir–C": [2.106, 2.106]}, "sum_of_those_bonds'_orders": 1.14, "ligand's_intrinsic_charge_e": -0.31}], "angles_degrees": {"C2H4–Ir–C2H4": [94], "C2H4–Ir–C5Me5": [133]}, "centre's_charge_e": {"intrinsic": 0.87, "Bader": 0.6}, "dipole_moment_D": 2.8, "highest_filled_level_eV": -5.43, "orbital_gap_eV": 5.14, "zero_point_energy_kJ_per_mol": 872.1, "entropy_at_298_K_J_per_mol_K": 571, "strongest_harmonic_infrared_bands_[cm⁻¹,km/mol]": [[1187, 36], [3041, 158], [3111, 142], [3142, 63], [3201, 76]], "atoms_Å": "Ir 0.000 0.000 0.000; C -0.200 -3.139 -0.961; C -0.873 -1.818 -0.814; C -1.690 -1.412 0.301; C -1.984 -2.226 1.513; C -2.243 -0.138 -0.018; C -3.188 0.643 0.825; C -1.798 0.233 -1.332; C -2.209 1.459 -2.068; C -0.966 -0.807 -1.837; C -0.383 -0.890 -3.203; H 0.683 -3.069 -1.596; H -0.874 -3.872 -1.413; H 0.117 -3.535 0.004; H -2.215 -1.593 2.369; H -1.134 -2.850 1.787; H -2.840 -2.887 1.344; H -3.041 0.435 1.884; H -3.064 1.716 0.678; H -4.225 0.396 0.576; H -3.137 1.287 -2.621; H -1.447 1.768 -2.784; H -2.383 2.294 -1.389; H -1.063 -1.404 -3.890; H -0.184 0.101 -3.610; H 0.559 -1.439 -3.200; C 2.027 -0.474 -0.249; C 1.589 -0.867 1.055; H 2.700 0.371 -0.348; H 2.186 -1.235 -1.008; H 1.423 -1.921 1.264; H 1.938 -0.314 1.921; C 0.159 1.635 1.318; C 0.586 2.023 0.012; H -0.809 1.966 1.684; H 0.898 1.527 2.105; H 1.640 2.202 -0.168; H -0.063 2.643 -0.599"}}, {"species": "Ir(C5Me5)(C2H4)", "name": "(ethylene)(pentamethylcyclopentadienyl)iridium", "formula": "C12H19Ir", "spin": "singlet", "spins_tried": ["singlet", "triplet"], "starts_relaxed": {"by the learned potential": 54, "by DFT, until clearly higher": 3}, "in_PBE0-D3(BJ)": {"bonds_to_the_centre": [{"ligand": "C5Me5", "count": 1, "binds": "by 5 of its 5 possible donor atoms", "distances_Å": {"Ir–C": [2.11, 2.129, 2.164, 2.233, 2.237]}, "sum_of_those_bonds'_orders": 1.83, "ligand's_intrinsic_charge_e": -0.11}, {"ligand": "C2H4", "count": 1, "binds": "by 2 of its 2 possible donor atoms", "distances_Å": {"Ir–C": [2.061, 2.062]}, "sum_of_those_bonds'_orders": 1.33, "ligand's_intrinsic_charge_e": -0.49}], "angles_degrees": {"C2H4–Ir–C5Me5": [165]}, "centre's_charge_e": {"intrinsic": 0.61, "Bader": 0.44}, "dipole_moment_D": 2.8, "highest_filled_level_eV": -5.06, "orbital_gap_eV": 3.49, "zero_point_energy_kJ_per_mol": 721.8, "entropy_at_298_K_J_per_mol_K": 530, "strongest_harmonic_infrared_bands_[cm⁻¹,km/mol]": [[1139, 58], [1494, 35], [3030, 113], [3042, 79], [3142, 56]], "atoms_Å": "Ir 0.000 0.000 0.000; C 0.510 -1.412 2.862; C 0.462 -0.129 2.111; C 1.601 0.492 1.482; C 3.008 0.011 1.533; C 1.108 1.630 0.805; C 1.896 2.609 0.014; C -0.328 1.761 1.116; C -1.184 2.897 0.686; C -0.694 0.712 2.000; C -2.009 0.512 2.665; H 1.243 -2.094 2.431; H 0.792 -1.234 3.904; H -0.459 -1.909 2.857; H 3.570 0.338 0.658; H 3.525 0.387 2.422; H 3.056 -1.078 1.562; H 2.213 3.447 0.644; H 2.787 2.148 -0.410; H 1.308 3.017 -0.808; H -1.059 3.749 1.363; H -0.924 3.229 -0.318; H -2.237 2.618 0.685; H -2.026 0.972 3.659; H -2.819 0.951 2.082; H -2.234 -0.547 2.790; C -1.188 -0.441 -1.626; C 0.222 -0.512 -1.985; H -1.824 0.354 -2.006; H -1.727 -1.383 -1.524; H 0.671 0.227 -2.642; H 0.654 -1.502 -2.126"}}, {"species": "C2H4", "name": "ethylene", "formula": "C2H4", "smiles": "C=C", "spin": "singlet"}], "run_times": ["search over shapes, conformers and spins, with the learned potential OrbMol-v2, 3 runs (6 to 38 atoms): 14 to 349 s each on 4 vCPUs (AMD EPYC).", "PBE0-D3(BJ) relaxations and vibrations, in the DFT code, 2 runs (32 to 38 atoms): 545 to 621 s each on 16 vCPUs (AMD EPYC).", "single points in four functionals, with PBE0's charges and bond orders, in the DFT code, 2 runs (32 to 38 atoms): 295 to 506 s each on 16 vCPUs (AMD EPYC).", "PBE0-D3(BJ) relaxations and vibrations, in the DFT code (6 atoms): 10 s on 4 vCPUs (AMD EPYC).", "single points in four functionals, with PBE0's charges and bond orders, in the DFT code (6 atoms): 17 s on 4 vCPUs (AMD EPYC).", "PBE0 single points without and with spin–orbit coupling, in the DFT code, 2 runs (32 to 38 atoms): 28 to 30 s each on 16 vCPUs (AMD EPYC).", "CCSD(T) in a triple-zeta basis, and MP2 in a quadruple-zeta one, in the DFT code, 2 runs (32 to 38 atoms): 116 to 141 s each on one H200.", "PBE0 single points without and with spin–orbit coupling, in the DFT code (6 atoms): 3 s on 4 vCPUs (AMD EPYC).", "CCSD(T) in a triple-zeta basis, and MP2 in a quadruple-zeta one, in the DFT code (6 atoms): 5 s on 4 vCPUs (AMD EPYC).", "PBE0-D3(BJ) single points of the two unrelaxed fragments, in the DFT code (32 atoms): 48 s on 16 vCPUs (AMD EPYC)."]}